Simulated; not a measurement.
{"formula": "Sc5Sn2Ge2", "space_group": "Cmce", "property": "electric field gradients and quadrupole couplings", "method": {"name": "r²SCAN", "program": "dft", "known_error": "In our tests on 74 crystals, 83 quadrupole couplings of various elements lay typically 10% from the measured ones, and within 25% four times in five, though small ones can be far off."}, "notes": ["The gradients are for atoms at rest. Vzz is the tensor's principal value of largest size. A coupling is the size of eQVzz/h, for the isotope's tabulated quadrupole moment Q (Stone, IAEA, INDC(NDS)-0833, 2021). A site's number counts its element's sites in the structure's order.", "Spin–orbit coupling is left out, which can move the gradients at and beside Sn. In our tests it moved some heavy elements' by next to nothing, and Bi's in Bi₂Se₃ by over half."], "caution": "Some of these results are doubtful; see the notes after them.", "values": {"sites": {"Sc1": {"Vzz_1e21_V_per_m2": 1.12, "asymmetry": 0.42, "Vzz_axis": "along a (towards a neighbouring Sn)", "isotope": "45Sc", "quadrupole_coupling_size_MHz": 5.98, "highest_NQR_line_MHz": 1.26}, "Sc2": {"Vzz_1e21_V_per_m2": -2.14, "asymmetry": 0.98, "isotope": "45Sc", "quadrupole_coupling_size_MHz": 11.4, "highest_NQR_line_MHz": 2.19}, "Sn": {"Vzz_1e21_V_per_m2": 15.2, "asymmetry": 0.49}, "Ge": {"Vzz_1e21_V_per_m2": 6.15, "asymmetry": 0.24, "isotope": "73Ge", "quadrupole_coupling_size_MHz": 29.2, "highest_NQR_line_MHz": 4.84}}}, "structure": {"cell": {"a": 14.34, "b": 7.464, "c": 7.399}, "sites": [["Sc", "4a", 0, 0, 0], ["Sc", "16g", 0.126, 0.1658, 0.334], ["Sn", "8d", 0.2106, 0, 0], ["Ge", "8f", 0, 0.1387, 0.638]], "relaxed_in": "r²SCAN", "starting_structure": "a calculated one from the Alexandria database"}, "ground_state": {"method": "r²SCAN", "program": "dft", "energy_above_hull_meV_per_atom": 0, "magnetic_order": "none"}, "notes_on_the_results": {"notes": ["At Sn and Ge, a coarser mesh of k-points may change the gradient by up to a quarter, or by 0.04 × 10²¹ V/m² where it is small.", "Where the asymmetry is near 1, Vzz's sign and axis say little."]}, "run_times": {"this_property": ["r²SCAN single point with electric field gradients, 2 runs (18 atoms): 19 s (256 k-points) and 27 s (504 k-points) on 16 vCPUs (AMD EPYC)."]}}